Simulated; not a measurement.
{"formula": "NbSiSb", "space_group": "P4/nmm", "property": "pair of antisites", "of": {"defect": "Sb and Si on each other's sites", "charge": 0}, "method": {"name": "r²SCAN supercell, relaxed in a fixed cell", "program": "dft", "known_error": "It wasn't checked against measurement; in our tests larger cells changed it by up to 0.52 eV, and may change it by more where the two atoms aren't neighbours or leave their sites."}, "notes": ["Two nearby atoms of unlike elements, from among Nb, Sb and Si, were exchanged in a supercell of 48 atoms that repeats every 10.3 Å, and all atoms were relaxed in the fixed cell.", "The values leave out spin–orbit coupling."], "values": {"energy_to_exchange_two_nearby_atoms_eV": 1.48}, "structure": {"origin_choice": 2, "cell": {"a": 3.655, "c": 8.213}, "sites": [["Nb", "2c", 0.25, 0.25, 0.2391], ["Si", "2a", 0.75, 0.25, 0], ["Sb", "2c", 0.25, 0.25, 0.6165]], "relaxed_in": "r²SCAN", "starting_structure": "a calculated one from the Materials Cloud three-dimensional crystals database, as copied in the data set Massive Atomic Diversity"}, "ground_state": {"method": "r²SCAN", "program": "dft", "energy_above_hull_meV_per_atom": 0, "magnetic_order": "none"}, "notes_on_the_results": {"notes": ["The cheapest pair is Sb–Si (3.64 Å), whose exchange takes 1.48 eV.", "The mean distance to the atoms that were nearest to each site goes from 2.90 to 2.85 Å with Si on Sb's site (5 Nb, which end at 2.76 to 3.17 Å) and from 2.63 to 2.72 Å with Sb on Si's site (4 Nb and 4 Si).", "A learned potential (PET-OMat) gave DFT its first guess, and found no other low minimum by pushing the atoms around this pair, leaving aside any in which it goes back. Further pairs were relaxed only with that potential, which puts Nb–Si (2.68 Å), Nb–Sb (2.84 Å) and Nb–Sb (3.10 Å) higher, though it can misrank them."]}, "run_times": {"this_property": ["The learned potential PET-OMat, relaxations of a supercell with an antisite pair (48 atoms, 4 defect positions): 34 s on 16 vCPUs (AMD EPYC).", "r²SCAN relaxation in a fixed cell, 2 runs (48 atoms, 16 k-points, 4 steps): 19 to 31 s each on 16 vCPUs (AMD EPYC).", "r²SCAN single point, 3 runs (48 atoms): from 33 s (16 k-points, spin-polarised) to 2.0 min (200 k-points) on 16 vCPUs (AMD EPYC), summing to 3.2 min.", "r²SCAN single point, 2 runs (6 atoms): 6 s (128 k-points) and 17 s (1,600 k-points) on 4 vCPUs (AMD EPYC).", "Together these used 75 vCPU-minutes.", "Its runs, timed or not, include those on the perfect crystal."]}}